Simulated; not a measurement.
{"formula": "Sc3Zr2Ni2", "space_group": "C2/m", "property": "Bader charges", "method": {"name": "r²SCAN, with Bader's analysis of the density", "program": "our DFT code", "known_error": "In our tests on over 100 crystals, our DFT code's and VASP's mean charges of an element differed by 0.01 e in the median, and by about 0.3 e at most, in perchlorates, where our DFT code's match a calculation with all the electrons."}, "notes": ["Sites are numbered by element in the order of the structure's list, and are given only where an element's atoms differ by 0.05 e or more.", "A Bader charge is not an oxidation state: in a salt it's usually smaller, and in an alloy it also counts how the atoms share the space.", "Our own script averages the atoms' charges, and gives any maximum of the density on a bond between two like atoms of a non-metal or metalloid to those atoms.", "Electrons between the atoms, as in an electride, count as an atom's unless the density has a maximum there."], "caution": "The crystal's structure or ground state is in some doubt; see the notes after the results.", "structure": {"cell": {"a": 11.231, "b": 3.259, "c": 8.336, "beta": 115.57}, "sites": [["Sc", "2a", 0, 0, 0], ["Sc", "4i", 0.1131, 0, 0.4339], ["Zr", "4i", 0.3371, 0, 0.1832], ["Ni", "4i", 0.3263, 0, 0.7667]], "relaxed_in": "r²SCAN", "starting_structure": "a calculated one from the Alexandria database"}, "values": {"mean_charges_e": {"Sc": 1.29, "Zr": 0.27, "Ni": -2.21}, "charges_of_unlike_sites_e": {"Sc1": 1.35, "Sc2": 1.26}, "mean_basin_volumes_Å3": {"Sc": 13.2, "Zr": 24.0, "Ni": 25.1}}, "ground_state": {"method": "r²SCAN", "program": "our DFT code", "energy_above_hull_meV_per_atom": 50, "magnetic_order": "antiferromagnetic", "kind_of_order_is_decided_in_this_method": false}, "notes_on_the_results": {"notes": ["The remaining notes are on the crystal's structure and ground state.", "The magnetic order is undecided, since the lowest states are too close to rank with confidence. DFT often gives a metal weak moments that the real one lacks, so this one's may not be real."]}, "run_times": {"this_property": ["Our DFT code, r²SCAN single point with Bader charges (14 atoms, 405 k-points, spin-polarised): 2.3 min on 16 vCPUs (AMD EPYC)."]}}